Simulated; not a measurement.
{"formula": "CuAuF4", "space_group": "I4/mcm", "property": "Mössbauer parameters", "of": {"nucleus": "197Au"}, "method": {"name": "r²SCAN", "program": "dft", "known_error": "Those of linear gold(I) were 11 to 38% too small, and those of square-planar gold(III) up to 1.9 mm/s off, most of all where the measured one is near zero. These runs use the DFT code's usual PAW data, as the ground state did."}, "notes": ["The hyperfine field rests on the calculated magnetic order, leaves out its orbital and dipolar parts, which can be as large, and isn't given as a value. It has hardly been tested at this nucleus, and may be several times off.", "Spin–orbit coupling is left out, which can move the gradients at and beside Au. In our tests it moved some heavy elements' by next to nothing, and Bi's in Bi₂Se₃ by over half.", "The gradients are those of the magnetic state, whose order, uneven filling of the orbitals or slight distortion can give a site a gradient or an asymmetry that the structure's symmetry forbids.", "The line was fitted to shifts from −1.47 to +2.45 mm/s, so one outside that range may be further off.", "The remaining notes are on the crystal's structure and ground state.", "Without a U, r²SCAN can turn an insulating oxide or halide with moments into a metal.", "r²SCAN can give a metal moments that are too large, or that the real one lacks, and can choose the wrong order."], "structure": {"cell": {"a": 5.292, "c": 10.538}, "sites": [["Cu", "4a", 0, 0, 0.25], ["Au", "4d", 0, 0.5, 0], ["F", "16l", 0.1834, 0.6834, 0.1409]], "relaxed_in": "r²SCAN", "starting_structure": "a calculated one from the Open Quantum Materials Database"}, "values": {"sites": {"Au": {"isomer_shift_mm_per_s": null, "quadrupole_splitting_mm_per_s": -1.82, "Vzz_1e21_V_per_m2": -16.6, "asymmetry": 0.45, "Vzz_axis": "at right angles to c", "contact_hyperfine_field_T": null}}}, "ground_state": {"method": "r²SCAN", "program": "dft", "energy_above_hull_meV_per_atom": 194, "magnetic_order": "ferrimagnetic"}, "notes_on_the_results": {"notes": ["The parameters are for atoms at rest. Velocities are for the γ ray of 77.3 keV. The splitting has the sign of eQVzz, for the ground level's tabulated quadrupole moment Q of +547 mb (Stone, IAEA, INDC(NDS)-0833, 2021).", "At Au the isomer shift comes out as −3.05 mm/s.", "At Au the calculation gives a contact hyperfine field of size 67.2 T.", "By Löwdin's projections in the DFT code, Au's d orbitals hold 9.06 electrons, and dxy + dx²−y² − (dxz + dyz)/2 − dz² is −0.73, with z along the axis of Vzz. These counts move charge from anions to cations, so they compare only between sites with like neighbours, and to about 0.03 electron. A positive imbalance makes Vzz more positive, but uneven p orbitals, which aren't counted, often outweigh it.", "The isomer shift is against a source in Pt, from the density at the nucleus by a straight line that is fitted to the measured shifts of 12 sites. It misses those by nearly a fifth of their range, so the shift isn't given as a value."]}, "run_times": {"this_property": ["r²SCAN single point with electric field gradients (12 atoms, 1,600 k-points, spin-polarised): 4.0 min on 4 vCPUs (Intel Xeon).", "r²SCAN single point with electric field gradients on a coarser k-mesh as a check (12 atoms, 600 k-points, spin-polarised): 91 s on 4 vCPUs (Intel Xeon).", "r²SCAN single point (12 atoms, 600 k-points, spin-polarised): 25 s on 16 vCPUs (AMD EPYC).", "Together these used 29 vCPU-minutes."]}}